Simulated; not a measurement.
{"formula": "Rb2CuRhBr6", "space_group": "P-3m1", "property": "spin–orbit splittings at the band edges", "method": {"name": "r²SCAN with spin–orbit coupling", "program": "dft", "known_error": "In our tests on 11 semiconductors with no atom heavier than tellurium, r²SCAN's split-off energies were typically 5% under the measured ones (in Carrier and Wei, arXiv:cond-mat/0403409), while its gaps are usually too narrow, and its spin splittings have had only one test against measurement (Sakano et al., arXiv:1205.3005)."}, "notes": ["The bands, and so the gap, were made self-consistent with spin–orbit coupling, with no atom moved.", "The crystal has an inversion, which with time reversal keeps every level twofold, so no band's spins are split.", "The remaining notes are on the crystal's structure and ground state.", "r²SCAN binds monovalent Cu in halides too weakly against divalent Cu and the metal, by 0.3 to 0.5 eV for each Cu atom in our tests against measurement. So it makes the real CuCl, CuBr and CuI unstable, and halides with less Cu too stable.", "r²SCAN+rVV10 puts Cu's and Ag's filled d levels too high, so such a compound's gap is typically 1 to 2 eV too narrow, and can close."], "structure": {"cell": {"a": 7.255, "c": 6.175}, "sites": [["Rb", "2d", "1/3", "2/3", 0.2602], ["Cu", "1a", 0, 0, 0], ["Rh", "1b", 0, 0, 0.5], ["Br", "6i", 0.1634, 0.8366, 0.7349]], "relaxed_in": "r²SCAN+rVV10", "starting_structure": "a calculated one, made by putting other elements into a structure from the Materials Project or the Crystallography Open Database and relaxing it with the learned potential PET-OMat"}, "values": {"r²SCAN_gap_without_the_coupling_eV": 0.49, "r²SCAN_gap_with_the_coupling_eV": 0.48, "valence_top_at": "A", "conduction_bottom_at": "L", "valence_spin_splitting_meV": 0, "valence_spin_splitting_coefficient_α_eV_Å": 0, "conduction_spin_splitting_meV": 0, "conduction_spin_splitting_coefficient_α_eV_Å": 0}, "ground_state": {"method": "r²SCAN+rVV10", "program": "dft", "energy_above_hull_meV_per_atom": 19, "magnetic_order": "none"}, "notes_on_the_results": {"notes": ["Without the coupling, neither edge is a threefold level that lies clear of the other bands, so no split-off energy is given."]}, "run_times": {"this_property": ["r²SCAN single point, 2 runs (10 atoms): 5 s (48 k-points) and 12 s (150 k-points) on 4 vCPUs.", "r²SCAN single point with band energies (10 atoms, 5×5×5 k-mesh, bands at 75 k-points): 4 s on 16 vCPUs (AMD EPYC).", "r²SCAN single point with band energies, 2 runs (10 atoms, 5×5×5 k-mesh): 11 s (bands at 11 k-points) and 14 s (bands at 32 k-points) on 4 vCPUs (Intel Xeon).", "r²SCAN+SOC single point with band energies (10 atoms, 80 k-points, with a search for the band edges over many further k-points): 11 s on 16 vCPUs (Intel Xeon).", "Together these used 6.8 vCPU-minutes."]}}